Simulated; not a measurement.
{"material": "amorphous Si₇₅Sr₁₉Ti₆ oxide", "family": "silicate, aluminate and oxynitride glasses", "design": {"Al": 0, "Mg": 0, "Sr": 19, "La": 0, "Y": 0, "Sc": 0, "Ta": 0, "Ti": 6, "nitrogen": 0}, "nominal_atomic_percent": {"Si": 26.69, "Sr": 6.76, "Ti": 2.13, "O": 64.41}, "method": "A learned potential (a NEP fitted to r²SCAN) cooled 16 melts of about 399 atoms from 3926 K at 7 K/ps in LAMMPS. Anions were kept from pairing in the melts, and any percentage of N in the name is of the anions. The densities and neighbours are the potential's, at 300 K, over the 16 that stayed amorphous. The mean coordination counts the anions around a cation, which lie within 2.1 Å of Si, 3.3 Å of Sr and 2.55 Å of Ti. The neighbours are counted in the same way. The rest are means over small cells, which the potential quenched faster. r²SCAN in the DFT code relaxed the atoms without spin, in a cell whose volume the potential had set, and HSE06 was run on the result. A gap lies between a cell's highest filled and lowest empty levels at Γ, so tail and defect states count. The formation energy is from the elements' crystals and O₂ and N₂ molecules, with no correction. The quench is many orders of magnitude faster than any real melt's, and the glass has no hydrogen or pores, so a deposited film may be denser or lighter. This composition may crystallise or unmix when it is really melted.", "check_against_measurements": {"summary": "This method's density was compared with 56 measurements on bulk silicate, aluminate and oxynitride glasses, of which 23 were new after the potential's last refit. It was 4% low on average and 11% low at worst, in the only glass with Ta, and a change between two glasses was off by 3.7% (root mean square). Only one glass had Ti, and every one with nitrogen also had Mg, Sr, Sc, Y or La. The number density is the same quantity over the known mean mass, so it has the same errors. No deposited film was compared, and nor was any gap, formation energy or coordination number.", "properties": {"density": {"bar": "met", "least_change_taken_as_resolved": "8%"}, "number density": {"bar": "met", "least_change_taken_as_resolved": "8%"}}}, "density_g_per_cm3": {"mean": 2.716, "standard_error": 0.012}, "atoms_per_nm3": {"mean": 66.089, "standard_error": 0.29}, "mean_coordination": {"mean": 4.55, "standard_error": 0.009}, "formation_energy_ev_per_atom": {"mean": -3.005, "standard_error": 0.005}, "r2scan_gap_ev": {"mean": 3.279, "standard_error": 0.162}, "hse06_gap_ev": {"mean": 4.613, "standard_error": 0.166}, "each_glass_density_g_per_cm3": [2.633, 2.701, 2.737, 2.718, 2.76, 2.665, 2.682, 2.634, 2.782, 2.723, 2.745, 2.738, 2.793, 2.705, 2.677, 2.761], "neighbours": {"Si": {"O": {"number": 4.004, "distance_angstrom": 1.629}}, "Sr": {"O": {"number": 6.632, "distance_angstrom": 2.678}}, "Ti": {"O": {"number": 4.779, "distance_angstrom": 1.911}}}, "small_cells": {"asked": 6, "relaxed": 6, "with_hse06": 6, "whose_relaxation_ended_early": 0, "with_crystalline_order": 0}, "run_times": ["a learned potential's quench at 7 K/ps in LAMMPS, 4 melts to a run, 4 runs (399 to 402 atoms): 3,385 to 3,914 s each on 4 vCPUs (AMD EPYC).", "a learned potential's quench of 6 small cells in LAMMPS (79 atoms): 264 s on 4 vCPUs (AMD EPYC).", "r²SCAN relaxation, 6 runs (79 to 81 atoms): 48 to 119 s each on 16 vCPUs (Intel Xeon).", "r²SCAN single point, 6 runs (79 to 81 atoms): 8 to 14 s each on 16 vCPUs (Intel Xeon).", "HSE06 single point, 6 runs (79 to 81 atoms): 15 to 27 s each on 16 vCPUs (Intel Xeon)."]}